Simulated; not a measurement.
{"formula": "MgHgCd2S4", "space_group": "I-42m", "property": "lattice thermal conductivity", "of": {"temperature_K": 300}, "method": {"name": "the phonons' Boltzmann equation with three-phonon, four-phonon and isotope scattering, and wave-like tunnelling between branches, on forces from r²SCAN+rVV10", "program": "The DFT code, phono3py 4.13 and FourPhonon 1.3, with our own scripts for the force constants", "known_error": "In our test of r²SCAN near 300 K on 44 crystals that are bonded in three dimensions, it lay typically 13% above single crystals' measured values and 50% above polycrystals', and one in ten was off by a factor of 2."}, "notes": ["Mg and Hg are ordered here on sites with like surroundings, over which a real sample may mix them at random. The conductivity is the ordered model's. Scattering by disorder is left out, so the disordered alloy's may be several times lower, above all where it mixes unlike masses.", "The conductivity is a mean over directions, for the perfect lattice as it is at 0 K, whether or not that survives to this temperature.", "The force constants were fitted to the forces in 140 randomly displaced supercells, with Born charges found by perturbation theory with r²SCAN.", "The strongest bonds set the cubic forces' share, which says little of a loosely held atom.", "The carriers' medians are weighted by the heat that each mode carries, and that of the free path needn't be the product of the other two. These medians follow whichever modes still carry the heat, so more scattering can raise them.", "Branches are counted from the lowest at each wavevector.", "The phonons' mesh has 1,210 wavevectors, and a listed mode's share of the heat is that of all its equivalent wavevectors together. The modes nearest Γ also stand for the longer waves that the mesh misses, so their shares, and those of the lowest frequencies, depend on the mesh. The four-phonon rates are sampled at random, so the lifetime and share of a mode that is scattered mostly that way can be far off.", "Tunnelling between branches is in the conductivity, and is left out of the shares of the heat and of the medians.", "The grains' walls are taken to scatter every phonon. The values by axis within one grain have the bulk crystal's tunnelling.", "Wavevectors q are in the reciprocal axes of the conventional cell.", "The values leave out spin–orbit coupling.", "The remaining notes are on the crystal's structure and ground state.", "The gap in r²SCAN+rVV10 is typically 20 to 30% too narrow, by our tests."], "values": {"conductivity_W_per_m_K": 2.0, "conductivity_by_axis_W_per_m_K": {"a": 2.2, "b": 2.2, "c": 1.7}, "isotopically_pure_conductivity_W_per_m_K": 2.1, "conductivity_in_100_nm_grains_W_per_m_K": 1.3, "conductivity_by_axis_within_one_100_nm_grain_W_per_m_K": {"a": 1.4, "b": 1.4, "c": 0.99}, "frequency_below_which_heat_is_carried_in_100_nm_grains_cm-1": {"50%": 45, "90%": 98}, "percent_of_heat_by_the_lowest_three_branches_in_100_nm_grains": 44, "lattice_thermal_diffusivity_mm2_per_s": 1.3, "isochoric_heat_capacity_MJ_per_m3_K": 1.55, "heat_carriers": {"median_free_path_nm": 42, "median_speed_km_per_s": 1.5, "median_lifetime_ps": 23, "percent_of_heat_capacity_that_carries_half_the_heat": 0.64}, "frequency_below_which_heat_is_carried_cm-1": {"50%": 26, "90%": 80}, "percent_of_heat_by_frequency_cm-1": {"0 to 20": 36, "20 to 40": 26, "40 to 60": 20, "60 to 80": 7, "80 to 100": 4, "100 to 120": 2, "over 120": 4}, "percent_of_heat_by_branch": {"1": 23, "2": 24, "3": 16, "4": 10, "5": 9, "6": 3, "7 to 24": 15}, "modes_that_carry_the_most_heat": [{"branch": 3, "at": "q = (1/11, 0, 0)", "equivalent_wavevectors": 4, "frequency_cm-1": 20, "speed_km_per_s": 3.7, "lifetime_ps": 73, "percent_of_heat": 6.3}, {"branch": 2, "at": "q = (1/11, 0, 0)", "equivalent_wavevectors": 4, "frequency_cm-1": 11, "speed_km_per_s": 1.9, "lifetime_ps": 210, "percent_of_heat": 4.9}, {"branch": 1, "at": "q = (1/11, 0, 0)", "equivalent_wavevectors": 4, "frequency_cm-1": 9, "speed_km_per_s": 1.7, "lifetime_ps": 200, "percent_of_heat": 3.9}, {"branch": 2, "at": "q = (1/11, 0, 1/5)", "equivalent_wavevectors": 8, "frequency_cm-1": 19, "speed_km_per_s": 2.1, "lifetime_ps": 70, "percent_of_heat": 3.7}, {"branch": 3, "at": "q = (0, 0, 1/5)", "equivalent_wavevectors": 2, "frequency_cm-1": 22, "speed_km_per_s": 3.5, "lifetime_ps": 68, "percent_of_heat": 3.1}, {"branch": 1, "at": "q = (1/11, 0, 1/5)", "equivalent_wavevectors": 8, "frequency_cm-1": 11, "speed_km_per_s": 1.3, "lifetime_ps": 150, "percent_of_heat": 3.0}, {"branch": 3, "at": "q = (1/11, 0, 1/5)", "equivalent_wavevectors": 8, "frequency_cm-1": 30, "speed_km_per_s": 3.0, "lifetime_ps": 21, "percent_of_heat": 2.3}, {"branch": 3, "at": "q = (1/11, 1/11, 0)", "equivalent_wavevectors": 4, "frequency_cm-1": 29, "speed_km_per_s": 3.5, "lifetime_ps": 33, "percent_of_heat": 2.3}], "heat_capacity_weighted_anharmonic_linewidth_percent_of_frequency": 1.9, "cubic_forces_at_classical_thermal_displacements_percent_of_harmonic": 24, "four_phonon_percent_of_heat_carrying_phonons_scattering": 34, "tunnelling_percent_of_conductivity": 5}, "structure": {"cell": {"a": 5.8, "c": 11.644}, "sites": [["Mg", "2a", 0, 0, 0], ["Hg", "2b", 0, 0, 0.5], ["Cd", "4d", 0, 0.5, 0.25], ["S", "8i", 0.2409, 0.2409, 0.1227]], "relaxed_in": "r²SCAN+rVV10", "starting_structure": "a calculated one from the Alexandria database"}, "ground_state": {"method": "r²SCAN+rVV10", "program": "dft", "energy_above_hull_meV_per_atom": 29, "magnetic_order": "none"}, "notes_on_the_results": {"notes": ["The conductivity would be 61% higher without four-phonon scattering, and unchanged in the relaxation-time approximation.", "Our own correction for the longest sound waves, which phono3py's mesh samples poorly, gives 14% of the conductivity.", "Tunnelling isn't calculated again for the mean values without four-phonon scattering, with one isotope of each element and in grains, but is held at 0.10 W/(m K).", "By the fitted force constants, the lowest optical mode at Γ is 40 cm⁻¹, moving the atoms mostly perpendicular to c, with 50% of its kinetic energy on Hg and 40% on Cd; and the lowest mode of the waves that double the cell, at q = (1/2, 1/2, 0), is 27 cm⁻¹, with 69% of its kinetic energy on Hg, 21% on Cd and 11% on S. Under 40 cm⁻¹ the fit can be off by tens of cm⁻¹, and can hide a weak instability.", "A separate calculation of its harmonic spectrum, by frozen waves, found no imaginary mode at its own wavevectors."]}, "run_times": {"this_property": ["Drawing of randomly displaced supercells: 1 s on 4 vCPUs (Intel Xeon).", "r²SCAN+rVV10 single point, 78 runs: from 9 s (24 atoms, 9 k-points) to 88 s (40 atoms, 2×2×2 k-mesh) on 4 vCPUs, summing to 39 min.", "r²SCAN+rVV10 single point, 63 runs: from 7 s (32 atoms, 12 k-points) to 44 s (40 atoms, 9 k-points) on 16 vCPUs, summing to 15 min.", "r²SCAN+rVV10 single point, 3 runs: from 3 s (40 atoms, 12 k-points) to 4 s (24 atoms, 18 k-points) on one H100 GPU, summing to 10 s.", "r²SCAN DFPT permittivity and Born charges with their ground state (8 atoms, 75 k-points, further k-points of its own for the field's response): 18 s on 16 vCPUs (Intel Xeon).", "phono3py and FourPhonon, phonon Boltzmann transport with three-phonon scattering and randomly sampled four-phonon processes, after a fit of force constants to given forces (8 atoms, 1,210 three-phonon q-points): 3.4 min on 16 vCPUs (AMD EPYC).", "Together these used 7.6 vCPU-hours and 10 s of an H100."]}}